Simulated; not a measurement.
{"formula": "Hf6WSb2", "space_group": "P-62m", "property": "orbital make-up of the electronic states", "method": {"name": "r²SCAN, with Löwdin's projections of the states", "program": "our DFT code", "known_error": "In our tests on 61 crystals, our DFT code and VASP agreed within 0.05 eV on a centre and 1 point on a share nine times in ten, but another choice of orbitals often changes a share by 10 to 60% of itself, and typically moves a centre by 0.1 eV, or by 0.3 for an early metal's d and 0.7 for a metal's p."}, "notes": ["Our DFT code projects the states on free atoms' orbitals, made orthogonal by Löwdin's method, and our own script averages over energy, so counts and shares are approximate.", "A shell's centre is the mean energy of the middle 80% of its filled states, over all its element's atoms, and its marks are the means around their 10% and 90% points. Its count includes its share of the bonds, so a formally empty shell has one too.", "Energies are from the Fermi level, and states are counted down to −17 eV. A shell may have gaps between its marks, so its centre is a mean and needn't be a level. Weight in a distant band can pull a mark far out, and the centre too.", "Densities of states are of both spins, and are converged to about 5%, except beside narrow peaks and in dips. Those at the Fermi level are averaged over about 0.1 eV, so beside a steep edge they take in its tail.", "The rest of the states lies in shells that aren't named, such as most elements' outer s, or in no orbital, as between the atoms. Most metals' empty p shells aren't projected on, so their neighbours' counts and shares take in part of that weight.", "These states are calculated without spin–orbit coupling, which would split Hf 5d, Sb 5p and W 5d."], "structure": {"cell": {"a": 7.779, "c": 3.684}, "sites": [["Hf", "3f", 0.3945, 0, 0], ["Hf", "3g", 0.7488, 0, 0.5], ["W", "1a", 0, 0, 0], ["Sb", "2d", "1/3", "2/3", 0.5]], "relaxed_in": "r²SCAN", "starting_structure": "a calculated one from the Open Quantum Materials Database"}, "values": {"filled_shells": {"Hf 5d": {"electrons_per_atom": 3.1, "centre_eV": -2.06, "lower_mark_eV": -5.1, "upper_mark_eV": -0.4}, "W 5d": {"electrons_per_atom": 5.1, "centre_eV": -2.22, "lower_mark_eV": -3.4, "upper_mark_eV": -0.8}, "Sb 5s": {"electrons_per_atom": 1.4, "centre_eV": -10.58, "lower_mark_eV": -11.4, "upper_mark_eV": -7.5}, "Sb 5p": {"electrons_per_atom": 3.6, "centre_eV": -3.92, "lower_mark_eV": -5.8, "upper_mark_eV": -1.6}}, "states_at_the_fermi_level_per_eV_per_atom": 0.61, "mean_states_per_eV_per_atom_in_ranges_from_the_fermi_level": {"−1.5 to 0 eV": 0.81, "−0.3 to 0 eV": 0.81, "0 to 0.3 eV": 0.73, "0 to 1.5 eV": 0.65}, "shares_at_the_fermi_level_percent": {"Hf 5d": 76, "W 5d": 11, "Sb 5p": 3, "the rest": 10}, "states_at_the_fermi_level_per_eV_per_atom_of_its_element": {"Hf 5d": 0.7, "W 5d": 0.59, "Sb 5s": 0.005, "Sb 5p": 0.072}}, "ground_state": {"method": "r²SCAN", "program": "our DFT code", "energy_above_hull_meV_per_atom": 83, "magnetic_order": "none"}, "notes_on_the_results": {"notes": ["Within 1.5 eV of the Fermi level the density of states, per eV and atom and averaged over about 0.1 eV, is highest (1.15) at −1.20 eV. It stays above half of that from −1.63 to −0.53 eV, which reaches beyond those 1.5 eV. Within 1.5 eV of the Fermi level it is lowest (0.55) at −0.45 eV."]}, "run_times": {"this_property": ["Our DFT code, r²SCAN single point with density of states (9 atoms, 360 k-points, 1,800-point k-mesh for the density of states): 80 s on 16 vCPUs (Intel Xeon)."]}}